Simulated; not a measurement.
{"fragment": "Si", "formula": "Si", "covered_by": "F*, 24 in the cell, or 17.7 a nm²", "face": "Mo₃Si(110)", "about": "Part of a network of reactions for the thermal atomic layer deposition of Mo3Si on itself. The slab was cut from the crystal at rev-vdW-DF2's lattice (a = 4.891 Å), and is 6.7 Å thick, with its lowest 44% of atoms held and Si outermost. In rev-vdW-DF2 it had the lowest surface energy of 15 endings of 5 low-index faces that aren't polar, each in its smallest cell, at chemical potentials midway between those of the film's equilibria with its two neighbouring solids. In rev-vdW-DF2's tests of this slab with Cl, CO and an adatom, a finer k-mesh than the energies' moved an energy of adsorption by up to 0.008 eV (0.5%), a wider cell (where the site was the same) by 0.005 eV (0.3%), and more held layers by 0.05 eV (3.1%), where the percentages are of those energies' mean size.", "method": "Plane-wave PAW DFT in our DFT code. rev-vdW-DF2 made the structures and vibrations, from starts that learned potentials proposed, and r²SCAN+rVV10, optB88-vdW and RPBE are single points on those structures. optB88-vdW is close kin to rev-vdW-DF2, so their agreement shows little. RPBE has no dispersion, so it binds large fragments too weakly, to the slab and to each other. A star marks what is adsorbed. Energies are electronic, with no zero-point energy unless they say so. PET-MAD ran with D3 dispersion. The slab is Mo48Si24, with its lowest 32 atoms held, in a cell of 1.35 nm² by 22.5 Å, with a dipole correction. Its k-mesh is 2×2 shifted for structures and 3×3 shifted for energies, which are extrapolated from a Gaussian smearing of 0.2 eV. Each energy had a search for lower electronic states. rev-vdW-DF2's also tested for a magnet, and the other methods have spin only where it found one. In a bond or a structure the slab's atoms are marked (s) and the layer's (l), and z is from the slab's highest atom under the layer alone. Atoms count as bonded within 1.22 times the sum of their covalent radii plus 0.1 Å, and hollows of different stacking aren't told apart. Wavenumbers are with the slab held still, so by the reduced mass the stretch of a bond to one of its atoms is too low, by up to about half where that atom is much the lighter. The layer is held still too, so the stretch of a heavy atom's bond to one of its light atoms can be several times too low. The layer's copies are spectators, and whatever the equation names is added to them. Every structure has that same count, which stay whole on the slab but are arranged anew, and its energy is taken against the layer alone, as its own search arranged it, which needn't be the lowest way. What is added can squeeze the spectators into the rest of a small cell, which can cost more than on a wide face at this coverage. Only a metal atom that is added, bare or in a complex, may bond to spectators, and not if one of its ligands is their like. Any other bond to one counts as another species, and so as another step. Whether such a layer would form, or last at a process's temperature, isn't tested here.", "the_layer_alone_in_rev-vdW-DF2": {"copies_by_their_bonds": {"F to 1 Mo and 1 Si": 16, "F to 1 Si": 8}, "it_rebuilds_the_face": "It moves atoms of the slab by up to about 0.9 Å."}, "known_errors": ["Against 9 binding energies of H, O and small molecules on Ru, Rh and Ir, derived from measurements, the mean absolute error was 0.33 eV (29% of the mean size) in rev-vdW-DF2, 0.49 (43%) in r²SCAN+rVV10, 0.33 (29%) in optB88-vdW and 0.29 (25%) in RPBE. In rev-vdW-DF2, all of them were too strong. RPBE's error is mostly that of NH₃ and two alkanes, which it binds too weakly or not at all. In rev-vdW-DF2, 7 differences between them of over 0.2 eV (0.61 on average) were 25% off, and 100% had the right sign. So rev-vdW-DF2 missed our pass mark (0.2 eV and 25%, with differences under 50% off and 85% right in sign). Trends between faces are barely tested. No measured case had a halogen, a precursor or a large ligand, or was on Mo or a compound.", "No measured case had B, Si, P, a bare cluster or a C–C scission, and the error in an energy of formation grows with each atom.", "That check is of clean faces. Among spectators only two values were checked, water's binding among O on Ru and CO's barrier to burning among O on Rh (with 0.44 of a layer, against the measured 0.5), and the mean absolute error was 0.18 eV (20% of the mean size) in rev-vdW-DF2, 0.33 (37%) in r²SCAN+rVV10, 0.18 (21%) in optB88-vdW and 0.27 (30%) in RPBE. These are too few for a pass.", "A lower arrangement may exist. A fragment that is no step's reactant has seldom had such a start.", "Of 161 random states and tops on covered faces, a search twice as long from another seed found one lower by over 0.1 eV for 29 (18%), by 1.12 eV at most, and only a higher one for 25. It found one for 1 of the 2 that had none.", "In 14 random cases with no spin in the narrower cells, VASP's r²SCAN+rVV10 gave the saddles' heights over their two ends within 0.008 eV of this program's on average (1.0% of their mean size), and 0.04 eV at worst."], "search": "The learned potential PET-MAD relaxed 120 starts, and then 64 changes to the lowest. Some were set aside, as one of the slab's atoms left its site (77 starts); a spectator rose out of contact with the slab (29 starts). Another learned potential relaxed the lowest again. DFT relaxed 3 of the proposed structures.", "reaction": "SiH4(g) → Si* + 2 H2(g)", "its_energy_eV": {"covered": {"rev-vdW-DF2": 2.67, "r²SCAN+rVV10": 3.04, "optB88-vdW": 2.63, "RPBE": 2.71, "range": "0.41 eV, 15% of their mean size (0.41 eV without RPBE)", "signs": "agree"}, "clean": {"rev-vdW-DF2": -0.57, "r²SCAN+rVV10": -0.52, "optB88-vdW": -0.39, "RPBE": -0.3}}, "rise_from_the_clean_face_eV": {"rev-vdW-DF2": 3.25, "r²SCAN+rVV10": 3.56, "optB88-vdW": 3.02, "RPBE": 3.0, "range": "0.56 eV, 17% of their mean size (0.54 eV without RPBE)", "signs": "agree"}, "in_rev-vdW-DF2": {"bonded": "Si to 3 Mo and 3 Si", "bonded_on_the_clean_face": "Si to 3 Mo and 1 Si", "bonds_to_the_slab_Å": {"Si1–Si(s)": [2.36, 2.64, 2.69], "Si1–Mo(s)": [2.44, 2.76, 2.92]}, "bader_charge_e": 0.11, "work_function_eV": {"the_layer_alone": 6.38, "with_it": 6.34}, "wavenumbers_cm-1": "195 205 358", "to_the_nearest_spectators_Å": ["Si1–F(l) 2.46", "Si1–F(l) 2.84", "Si1–F(l) 2.88"], "structure_Å": "Si1 0.00 0.00 0.34; Mo(s) 0.52 -0.96 -2.19; Mo(s) -1.51 0.40 -2.13; Mo(s) 0.90 1.74 -1.12; Si(s) -1.57 2.11 -0.23; Si(s) 2.51 -0.17 -0.47; Si(s) -1.55 -1.68 -0.26; F(l) -1.86 1.34 1.21; F(l) 2.67 -0.64 1.09; F(l) -1.95 -1.87 1.33"}, "doubts": ["Some of these results are doubtful; see the notes after them."], "notes_on_the_results": {"doubts": ["Si*, with the layer, moves an atom of the slab by about 1.66 Å, so it doesn't simply lie on the face as that was cut.", "In rev-vdW-DF2 2 of 3 starts of Si* didn't stay as they were. The lowest of those moved an atom of the surface by 2.3 Å, 3.23 eV below the given state, which may be short-lived."]}, "run_times": ["a search for a fragment's layers with the learned potential PET-MAD (104 atoms): 5,550 s on 16 vCPUs (AMD EPYC).", "anneals by molecular dynamics, and relaxations with a learned potential, and not DFT (96 atoms): 98 s on one shared H100.", "relaxations with a learned potential, and not DFT, 2 runs (96 to 97 atoms): 2 s each on one shared H100.", "rev-vdW-DF2 relaxation of a slab in our DFT code, 8 runs (96 to 97 atoms): 118 to 532 s each on 16 vCPUs (AMD EPYC, Intel Xeon).", "rev-vdW-DF2 single point on a slab in our DFT code, with a search for lower electronic states, 3 runs (96 to 97 atoms): 34 to 733 s each on 16 vCPUs (AMD EPYC, Intel Xeon).", "a search for a fragment's poses with the learned potential PET-MAD (73 atoms): 58 s on 16 vCPUs (AMD EPYC).", "a search for a fragment's poses among spectators with the learned potential PET-MAD (97 atoms): 1,700 s on 16 vCPUs (Intel Xeon).", "r²SCAN+rVV10 single point on a slab in our DFT code, with a search for lower electronic states, 2 runs (96 to 97 atoms): 256 to 309 s each on 16 vCPUs (AMD EPYC, Intel Xeon).", "optB88-vdW single point on a slab in our DFT code, with a search for lower electronic states, 2 runs (96 to 97 atoms): 82 to 85 s each on 16 vCPUs (AMD EPYC).", "RPBE single point on a slab in our DFT code, with a search for lower electronic states, 2 runs (96 to 97 atoms): 52 to 71 s each on 16 vCPUs (AMD EPYC, Intel Xeon).", "rev-vdW-DF2 force constants of an adsorbate by finite differences in our DFT code (97 atoms): 171 s on 16 vCPUs (AMD EPYC)."]}